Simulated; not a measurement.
{"formula": "Cu2NiO4", "space_group": "I4_1/a", "property": "magnetic ground state among collinear orders", "method": {"name": "r²SCAN+U (U = 3 eV on Cu and 2.4 eV on Ni)", "program": "dft", "known_error": "On oxides and halides with a U in our tests, it told rightly whether a magnet has a net moment or is an antiferromagnet in 158 of 184, missed measured ordered moments by 0.3 μB on average, and gave an order to 10 of 11 that really have none. Its competing phases and elements may have used one too. Put on one zero, their energies agreed within 0.13 meV per atom in nine of ten, but about one magnetic run in fifty ended in another state."}, "notes": ["The moments are spins alone, and a site's is that within a sphere whose radius is about 0.4 of its atom's shortest bond.", "In our tests on oxides of divalent Mn or Ni, the gap in r²SCAN with a U was mostly too narrow, by up to 1.8 eV."], "caution": "Some of these results are doubtful; see the notes after them.", "structure": {"origin_choice": 2, "cell": {"a": 5.286, "c": 9.635}, "sites": [["Cu", "8c", 0, 0, 0], ["Ni", "4b", 0, 0.25, 0.625], ["O", "16f", 0.1753, 0.049, 0.8375]], "relaxed_in": "r²SCAN+U (U = 3 eV on Cu and 2.4 eV on Ni)", "starting_structure": "a calculated one from the Materials Project"}, "values": {"magnetic_order": "antiferromagnetic", "kind_of_order_is_decided_in_this_method": true, "net_moment_μB_per_formula_unit": 0.0, "site_moments_μB": {"Ni": [1.7, -1.7]}, "list_of_orders": [{"order": "the ground state's order (spins opposed in all of the Ni–Ni pairs at 3.58 Å and none at 5.29 Å)", "energy_meV_per_magnetic_atom": -8.5}, {"order": "spins opposed in 3/4 of the Ni–Ni pairs at 3.58 Å and half at 5.29 Å", "energy_meV_per_magnetic_atom": -8.0}, {"order": "spins opposed in half of the Ni–Ni pairs at 3.58 Å and all at 5.29 Å", "energy_meV_per_magnetic_atom": -5.8}, {"order": "spins opposed in half of the Ni–Ni pairs at 3.58 Å and none at 5.29 Å", "energy_meV_per_magnetic_atom": -3.7}, {"order": "parallel spins", "energy_meV_per_magnetic_atom": 0}]}, "ground_state": {"method": "r²SCAN+U", "program": "dft", "energy_above_hull_meV_per_atom": 145}, "notes_on_the_results": {"notes": ["By their coarse meshes of k-points, the list's energies can be several meV off.", "Spins are opposed in all of the Ni–Ni pairs at 3.58 Å. The spins form alternating (001) layers, 2.4 Å apart.", "This is the lowest state found from seven collinear starts. The list's distances and energies, per Ni, are from rougher runs with fewer k-points, on the structure relaxed from parallel spins. With the full k-points, and relaxed only where that promised a gain, this state lies 8.5 meV per Ni below parallel spins. Relaxing this order promised next to no gain, so its structure is the one to which the parallel start relaxed. The list leaves out further states, from −3.0 up.", "The electrons with a U may settle in several states, and this is the lowest that a search found in this cell."]}}